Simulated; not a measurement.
{"formula": "MgPtSbO6", "space_group": "P-31c", "property": "orbital make-up of the electronic states", "method": {"name": "r²SCAN, with Löwdin's projections of the states", "program": "our DFT code", "known_error": "In our tests on 61 crystals, our DFT code and VASP agreed within 0.05 eV on a centre and 1 point on a share nine times in ten, but another choice of orbitals often changes a share by 10 to 60% of itself, and typically moves a centre by 0.1 eV, or by 0.3 for an early metal's d and 0.7 for a metal's p."}, "notes": ["Our DFT code projects the states on free atoms' orbitals, made orthogonal by Löwdin's method, and our own script averages over energy, so counts and shares are approximate.", "A shell's centre is the mean energy of the middle 80% of its filled states, over all its element's atoms, and its marks are the means around their 10% and 90% points. Its count includes its share of the bonds, so a formally empty shell has one too.", "What a shell has below the lowest energy that is counted, as in the 2s bands of N, O and F, is left out, so its count can be short.", "Energies are from the Fermi level, and states are counted down to −12 eV, or −17 for Sb 5s. A shell may have gaps between its marks, so its centre is a mean and needn't be a level. Weight in a distant band can pull a mark far out, and the centre too.", "Densities of states are of both spins, and are converged to about 5%, except beside narrow peaks and in dips. Those at the Fermi level are averaged over about 0.1 eV, so beside a steep edge they take in its tail.", "The rest of the states lies in shells that aren't named, such as most elements' outer s, or in no orbital, as between the atoms. Most metals' empty p shells aren't projected on, so their neighbours' counts and shares take in part of that weight.", "These states are calculated without spin–orbit coupling, which would split Pt 5d and Sb 5p.", "The remaining notes are on the crystal's structure and ground state.", "Without a U, r²SCAN can turn an insulating oxide or halide with moments into a metal.", "r²SCAN can give a metal moments that are too large, or that the real one lacks, and can choose the wrong order."], "values": {"filled_shells": {"Pt 5d": {"electrons_per_atom": 7.4, "centre_eV": -4.22, "lower_mark_eV": -6.8, "upper_mark_eV": -0.5}, "Sb 5s": {"electrons_per_atom": 0.7, "centre_eV": -8.15, "lower_mark_eV": -8.8, "upper_mark_eV": -3.8}, "Sb 5p": {"electrons_per_atom": 1.0, "centre_eV": -5.2, "lower_mark_eV": -6.9, "upper_mark_eV": -2.3}, "O 2p": {"electrons_per_atom": 5.0, "centre_eV": -3.24, "lower_mark_eV": -6.5, "upper_mark_eV": -0.9}}, "states_at_the_fermi_level_per_eV_per_atom": 0.31, "mean_states_per_eV_per_atom_in_ranges_from_the_fermi_level": {"−1.5 to 0 eV": 0.58, "−0.3 to 0 eV": 0.58, "0 to 0.3 eV": 0.23, "0 to 1.5 eV": 0.074}, "shares_at_the_fermi_level_percent": {"O 2p": 69, "Pt 5d": 28, "Sb 5p": 1, "the rest": 2}, "states_at_the_fermi_level_per_eV_per_atom_of_its_element": {"Pt 5d": 0.76, "Sb 5s": 0.01, "Sb 5p": 0.018, "O 2p": 0.32}}, "structure": {"cell": {"a": 5.17, "c": 8.816}, "sites": [["Mg", "2b", 0, 0, 0], ["Pt", "2c", "1/3", "2/3", 0.25], ["Sb", "2d", "2/3", "1/3", 0.25], ["O", "12i", 0.0019, 0.348, 0.131]], "relaxed_in": "r²SCAN", "starting_structure": "a calculated one from the Alexandria database"}, "ground_state": {"method": "r²SCAN", "program": "our DFT code", "energy_above_hull_meV_per_atom": 85, "magnetic_order": "ferromagnetic"}, "notes_on_the_results": {"notes": ["Within 1.5 eV of the Fermi level the density of states, per eV and atom and averaged over about 0.1 eV, is highest (0.71) at −1.35 eV. Within 1.5 eV of the Fermi level it is lowest (0.000) at the upper end of that range.", "The remaining notes are on the crystal's structure and ground state.", "Spin–orbit coupling takes the ground state's density of states at the Fermi level from 0.31 to 0.49 per eV per atom.", "Spin–orbit coupling takes the ground state's largest spin moment from 0.24 to 0.16 μB."]}, "run_times": {"this_property": ["Our DFT code, r²SCAN single point with density of states (18 atoms, 256 k-points, 1,800-point k-mesh for the density of states, spin-polarised): 2.0 min on 16 vCPUs (AMD EPYC)."]}}